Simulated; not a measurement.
{"formula": "VCrRu", "space_group": "P3m1", "property": "magnetic ordering temperature, exchange couplings and magnons", "method": {"name": "r²SCAN linear response, with a classical Monte Carlo", "program": "The DFT code and UppASD 6.0.2"}, "notes": ["The spins are turned slightly, with all the electrons free to relax, and the energy is mapped on E = −Σ J e·e over pairs of unit vectors, so a positive J favours parallel spins.", "The Curie–Weiss temperature is much rougher than an ordering temperature, and can have the wrong sign where couplings compete.", "A coupling's neighbours are the number of such pairs that an atom of its first site has, on average.", "An element's sites are numbered as they come in the structure.", "The remaining notes are on the crystal's structure and ground state.", "r²SCAN puts the magnetic metals Cr, Fe and Co too low in energy beside many of their compounds, so one that has been made can seem unstable, most of all where that element is among its competing phases.", "r²SCAN can give a metal moments that are too large, or that the real one lacks, and can choose the wrong order.", "r²SCAN's large moments on Cr made several metals' volumes over 5% too large in our tests."], "structure": {"cell": {"a": 4.2, "c": 5.203}, "sites": [["V", "1a", 0, 0, 0], ["V", "1b", "1/3", "2/3", 0.3514], ["Cr", "1a", 0, 0, 0.5089], ["Cr", "1c", "2/3", "1/3", 0.6647], ["Ru", "1b", "1/3", "2/3", 0.8567], ["Ru", "1c", "2/3", "1/3", 0.1757]], "relaxed_in": "r²SCAN", "starting_structure": "a calculated one from the Alexandria database"}, "values": {"curie_temperature_K": 1130, "mean_field_temperature_K": 1760, "curie_weiss_temperature_K": -2110, "model_keeps_the_order": true, "magnon_bandwidth_meV": 906, "spin_wave_stiffness_meV_Å2": 2480, "exchange_stiffness_pJ_per_m": 25, "mean_spins_with_what_they_induce_μB": {"V1": 0.58, "V2": 0.68, "Cr1": 1.92, "Cr2": 2.67}, "chief_couplings": [{"pair": "V1–Cr1", "distance_Å": 2.56, "neighbours": 1, "spins": "opposed", "J_meV": -71.5}, {"pair": "V1–Cr1", "distance_Å": 2.65, "neighbours": 1, "spins": "opposed", "J_meV": -68.9}, {"pair": "Cr1–Cr2", "distance_Å": 2.56, "neighbours": 3, "spins": "opposed", "J_meV": -127.7}, {"pair": "V2–Cr1", "distance_Å": 2.56, "neighbours": 3, "spins": "opposed", "J_meV": -78.9}, {"pair": "V2–Cr2", "distance_Å": 2.92, "neighbours": 3, "spins": "parallel", "J_meV": 6.4}, {"pair": "V1–Cr2", "distance_Å": 2.99, "neighbours": 3, "spins": "parallel", "J_meV": 17.4}, {"pair": "Cr2–Cr2", "distance_Å": 4.2, "neighbours": 6, "spins": "parallel", "J_meV": -25.7}, {"pair": "Cr1–Cr1", "distance_Å": 4.2, "neighbours": 6, "spins": "parallel", "J_meV": -13.8}]}, "ground_state": {"method": "r²SCAN", "program": "dft", "energy_above_hull_meV_per_atom": 64, "magnetic_order": "ferrimagnetic"}, "notes_on_the_results": {"notes": ["In this calculation it is a metal. The moments on Ru1 (0.12 μB) and Ru2 (0.26 μB) count as induced, and not as spins. Induced moments are by Hirshfeld's partitioning.", "All of one atom's couplings add up to: V1 +236, V2 +271, Cr1 +769, Cr2 +324 meV. In such a sum each counts as positive where it favours this order. The model fades them out between 12 and 24 Å, and each sum is of the faded ones, though the chief couplings are given whole. In the model, parallel spins lie 426 meV per spin above this order, with the structure held.", "In the model this order is stable against every small turn, so no spiral, canting or other order lies lower.", "Pairs with the small moments of V1 and V2 carry 53% of the couplings. Such moments change their size as they turn, which the model leaves out, so the temperatures are rough. In a ferrimagnet the Curie–Weiss temperature describes only the susceptibility far above the transition, and says little about the transition itself.", "The magnons are from linear spin-wave theory without anisotropy. Their stiffness is the geometric mean of three principal values that run from 2000 to 2800 meV Å². The higher magnons would be broadened by the electrons' spin flips.", "The response is on a k-mesh of 1,152 points, with a smearing of 0.1 eV.", "A metal's distant couplings converge slowly. In our test on 142 metals of up to 16 atoms, by the force theorem, a k-mesh 1.5 times as fine, with the couplings faded out by 36 Å, changed the mean-field temperature by a median 1%. It changed those stiffnesses and magnon speeds that we would give as values by a median 3%, and one in ten by over 14%, and it reversed the order's stability against small turns in 9 of the metals."]}, "run_times": {"this_property": ["r²SCAN single point (6 atoms, 240 k-points, spin-polarised, light settings): 14 s on 4 vCPUs (Intel Xeon).", "r²SCAN single point with exchange couplings (6 atoms, 1,152 k-points, spin-polarised): 7.6 min on 8 vCPUs (Intel Xeon).", "UppASD, classical Heisenberg Monte Carlo temperature scan with the model's ground state and spin waves (4 spins and 5,822 couplings per cell, supercells of some thousands of spins): 8.5 min on 4 vCPUs (AMD EPYC).", "Together these used 96 vCPU-minutes."]}}